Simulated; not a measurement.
{"formula": "FeB", "space_group": "Pnma", "property": "the elastic constants, and the bulk, shear and Young's moduli", "method": {"name": "small strains, starting from the crystal as relaxed in rVV10", "program": "VASP 6.6.1", "run_in": "rVV10", "as_run": ["VASP strained the relaxed crystal, in rVV10."], "in_general": "The cell is strained slightly along each independent direction, its atoms are relaxed, and the elastic constants are read from the stresses, in the ground state's own method and magnetic order. The moduli are Hill's means for a dense polycrystal at 0 K. They say how a perfect crystal gives at first, and nothing of when it yields or breaks. Our DFT code, VASP or ABINIT gives the forces and stresses, and our own scripts fit the constants to them. Outside our DFT code they also relax the atoms, and they correct VASP's stress for its cutoff."}, "notes": ["VASP strained the relaxed crystal, in rVV10."], "structure": {"cell": {"a": 5.434, "b": 2.947, "c": 4.007}, "sites": [["Fe", "4c", 0.1777, 0.25, 0.1204], ["B", "4c", 0.0343, 0.25, 0.6181]], "relaxed_in": "rVV10", "starting_structure": "a measured one from the Crystallography Open Database"}, "values": {"bulk_modulus_in_GPa": 288, "shear_modulus_in_GPa": 141, "Young's_modulus_in_GPa": 364}, "notes_on_the_results": {"notes": ["Elastic constants in GPa (atoms relaxed under strains of about 2%, x along a and y in the plane of a and b): C₁₁ = 379, C₁₂ = 243, C₁₃ = 194, C₂₂ = 442, C₂₃ = 203, C₃₃ = 506, C₄₄ = 204, C₅₅ = 117, C₆₆ = 196.", "A polycrystal, by Hill's mean: bulk modulus 288 GPa, shear modulus 141 GPa, Young's modulus 364 GPa, Poisson's ratio 0.29."]}, "run_times": {"this_calculation": ["The learned potential PET-OMat, finite-difference Hessian to precondition DFT's relaxation, 7 runs (8 atoms): 9 to 10 s each on 4 vCPUs (AMD EPYC), summing to 66 s.", "VASP, rVV10 relaxation in a fixed cell for the elastic constants, 7 runs (8 atoms, 5,083 k-points, spin-polarised): from 20 min (2 steps) to 2.3 h (3 steps) on 16 vCPUs, summing to 12 h.", "Together these used 186 vCPU-hours."]}}